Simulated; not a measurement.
{"formula": "Ag8GeS6", "space_group": "Pna2_1", "property": "each d shell's own U and V, and the gap and moments with them", "method": {"name": "linear response for U and V, starting from the crystal as relaxed in r²SCAN", "program": "dft", "settings": {"element": "Ag"}, "run_in": "PBEsol+U+V", "as_run": ["Linear response in the DFT code, in PBEsol, gives this crystal no U. Ag has a full d shell, with every orbital at least 95% filled, and a full shell barely responds to a shift of its levels, so that a U from it would mean nothing."], "in_general": "U, the repulsion within a d shell, and V, that with the ligands' p shells, come from their occupations' response to shifted levels, self-consistently in PBEsol, on the ground state's structure and magnetic order. A U belongs to its functional and orbitals, here the 2+ ions'. Gaps missed measured ones by 0.7 eV on average. A 3d oxide's valence top can be falsely O p, as in LiCoO₂. The DFT code calculates the states, their responses and each U and V. Our own scripts take means, gaps and orbitals' shares from its outputs, and the middle of any V that it gives only as a range."}, "structure": {"cell": {"a": 15.187, "b": 7.489, "c": 10.618}, "sites": [["Ag", "4a", 0.0137, 0.0175, 0], ["Ag", "4a", 0.059, 0.2337, 0.2236], ["Ag", "4a", 0.0683, 0.5725, 0.9048], ["Ag", "4a", 0.0911, 0.6064, 0.5825], ["Ag", "4a", 0.1324, 0.2698, 0.7582], ["Ag", "4a", 0.2234, 0.0057, 0.9714], ["Ag", "4a", 0.2305, 0.8765, 0.5755], ["Ag", "4a", 0.2407, 0.6353, 0.7945], ["Ge", "4a", 0.1234, 0.7317, 0.2372], ["S", "4a", 0.004, 0.7274, 0.1164], ["S", "4a", 0.1139, 0.8259, 0.7549], ["S", "4a", 0.1204, 0.2709, -0.0056], ["S", "4a", 0.1217, 0.4942, 0.3631], ["S", "4a", 0.1276, 0.9727, 0.3612], ["S", "4a", 0.2402, 0.7286, 0.1125]], "relaxed_in": "r²SCAN", "starting_structure": "a measured one from the Crystallography Open Database"}, "values": {"mean_U_by_linear_response_in_eV": null, "mean_V_to_the_ligands_by_linear_response_in_eV": null, "band_gap_by_PBEsol+U+V_in_eV": null, "largest_moment_of_an_atom_by_PBEsol+U+V_in_μB": null, "d_share_of_the_valence-band_top_by_PBEsol+U+V_in_%": null}, "notes_on_the_results": {"notes": ["Linear response in the DFT code, in PBEsol, gives this crystal no U. Ag has a full d shell, with every orbital at least 95% filled, and a full shell barely responds to a shift of its levels, so that a U from it would mean nothing."]}, "run_times": {"this_calculation": ["PBEsol+U+V ground state (60 atoms, 4 k-points): 29 s on 60 vCPUs (AMD EPYC)."]}}